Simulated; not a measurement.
{"formula": "VO", "space_group": "Pmmn", "property": "sound speeds, the Debye temperature, and rough estimates of the thermal conductivity", "method": {"name": "Christoffel's equation for sound, starting from the crystal as relaxed in revPBE+D3", "program": "dft", "in_general": "The elastic constants, from strained cells in the ground state's own method, give the speeds and the Debye temperature. Cahill's model gives the conductivity of a glass, and Slack's formula a rough one for the crystal, with no scattering calculated and the anharmonicity guessed from Poisson's ratio. In our test on 51 measured crystals, with r²SCAN's elastic constants, Slack's was typically off by a factor of 2.6, either way. The ground state's own program gives the stresses. Our own scripts fit the elastic constants to them, and apply the published formulas.", "caveats": ["Real VO has many of both its V and its O sites empty. This is the ideal structure, with none empty."]}, "structure": {"origin_choice": 2, "cell": {"a": 3.153, "b": 4.122, "c": 2.812}, "sites": [["V", "2a", 0.25, 0.25, 0.1845], ["O", "2b", 0.25, 0.75, 0.3093]], "relaxed_in": "revPBE+D3", "starting_structure": "a calculated one from the Materials Project"}, "values": {"longitudinal_sound_speed_of_a_polycrystal_in_km/s": null, "shear_sound_speed_of_a_polycrystal_in_km/s": null, "Debye_mean_of_the_sound_speeds_in_km/s": null, "highest_sound_speed_in_any_direction_in_km/s": null, "lowest_sound_speed_in_any_direction_in_km/s": null, "acoustic_impedance_of_a_polycrystal_in_MRayl": null, "Debye_temperature_from_the_elastic_constants_in_K": null, "least_lattice_thermal_conductivity_at_300_K_by_Cahill's_model_in_W/(m_K)": null, "lattice_thermal_conductivity_at_300_K_by_Slack's_formula_in_W/(m_K)": null}, "notes_on_the_results": {"notes": ["Sound, from the elastic constants by the DFT code's revPBE+D3: there are no speeds to give.", "Elastic constants in GPa (atoms relaxed under strains of about 1%, x along a and y in the plane of a and b): C₁₁ = 422, C₁₂ = 12.6, C₁₃ = 225, C₂₂ = 466, C₂₃ = 71.8, C₃₃ = 281, C₄₄ = −6.2, C₅₅ = 236, C₆₆ = 11.6.", "The crystal is mechanically unstable, and has no moduli: the strain ε₄ lowers its energy."]}, "run_times": {"this_calculation": ["revPBE+D3 relaxation in a fixed cell for the elastic constants, 7 runs (8 atoms, 700 k-points, spin-polarised): from 16 s (1 step) to 82 s (5 steps) on 16 vCPUs (Intel Xeon), summing to 3.9 min."]}}